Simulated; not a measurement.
{"formula": "CsKZrS3", "space_group": "C2/c", "property": "point defect", "of": {"defect": "K vacancy"}, "method": {"name": "HSE06 supercell at one k-point, with the atoms held where r²SCAN+rVV10 left them after a search in PBEsol, and corrected for its size", "program": "VASP 6.6.1, with our DFT code for the band gap and the permittivities, and pydefect 0.10.1 for the correction", "known_error": "This sort of defect wasn't checked systematically, but donors' levels deeper than 0.1 eV were 0.3 eV from measured ones on average, and anion vacancies' 0.5 eV; it binds localised holes less deeply than our study in r²SCAN, by up to 2 eV in the widest gaps."}, "notes": ["Charges from +3 to −1 were calculated, in a supercell of 48 atoms whose images lie 11.3 Å apart. There, at one mean-value k-point, away from Γ, VASP relaxed 16 defect structures with PBEsol, and then, with r²SCAN+rVV10, the best at each charge that the defect held. A relaxation stops, often at its first step in the second functional, once it is predicted to gain under 4 meV more in the first or 8 meV in the second, and that gain is counted. One that runs out of steps may have up to 50 meV left. The size correction (after Kumagai and Oba) uses a static permittivity of 7.5 to 14.9 by axis.", "Only the nearest neighbours are listed, so longer bonds may be left out.", "The remaining notes are on the crystal's structure and ground state.", "The gap in r²SCAN+rVV10 is typically 20 to 30% too narrow, by our tests."], "caution": "Some of these results are doubtful; see the notes after them.", "structure": {"cell": {"a": 7.427, "b": 14.812, "c": 6.937, "beta": 102.75}, "sites": [["Cs", "4e", 0, 0.2561, 0.25], ["K", "4e", 0, 0.5879, 0.25], ["Zr", "4e", 0, 0.9522, 0.25], ["S", "4e", 0, 0.792, 0.25], ["S", "8f", 0.2179, 0.0408, 0.5029]], "relaxed_in": "r²SCAN+rVV10", "starting_structure": "a calculated one from the Alexandria database"}, "values": {"host_band_gap_eV": 3.0, "stable_charges": null, "transition_levels": [{"charges": "+3/+1", "above_valence_band_eV": null, "below_conduction_band_eV": null}, {"charges": "+1/-1", "above_valence_band_eV": null, "below_conduction_band_eV": null}]}, "ground_state": {"method": "r²SCAN+rVV10", "program": "our DFT code", "energy_above_hull_meV_per_atom": 22, "magnetic_order": "none"}, "notes_on_the_results": {"notes": ["VASP then ran HSE06 on four of the defect's structures and on the perfect cell, with the atoms held. Those are the states that were stable in r²SCAN or might become so, and the hybrid hasn't tested any other charge. The valence-band top is the perfect cell's highest level, moved by r²SCAN's step from its k-point to the true top, and the gap of 3.0 eV is HSE06's by our DFT code.", "As the Fermi level rises through the gap, the defect's charge seems to go from +3 to +1, then −1. (+3/+1) isn't settled: at a charge of +2, its electron might trap itself in so polar a crystal, and no distortion that would trap it was calculated. Whatever that state's energy, the charges +3 and +1 cross 0.38 eV above the valence-band top and 2.62 eV below the conduction-band bottom. The charge of +1 may not be stable at all, since the state at a charge of +2 may lie lower. (+1/−1) isn't settled: at a charge of 0, the study in r²SCAN, with self-interaction taken out, traps its hole, and the hybrid binds it less than that study does, and by under 0.6 eV if at all, on a structure from that study. Whatever that state's energy, the charges +1 and −1 cross 0.75 eV above the valence-band top and 2.25 eV below the conduction-band bottom, so the acceptor level is at least that deep. The charge of +1 may not be stable at all, since the state at a charge of 0 may lie lower.", "Counting from the valence-band top, the study from r²SCAN+rVV10's energies, in the same gap, has (+3/+1) unsettled at 0.25 eV; (+1/0) unsettled at 0.43 eV; (0/−1) at 0.80 eV. That study's energy at a charge of 0 isn't plain r²SCAN's, whose self-interaction tends to spread a carrier. The trapped hole's energy is taken from its orbital, as calculated in the same structure without that carrier.", "At a charge of −1, its 5 nearest S (at first 3.02 to 3.09 Å away) move by under 0.05 Å on average. At a charge of +1, one S atom nearby moves 1.3 Å towards the site, and then has 1 S at 2.10 Å and 1 Zr at 2.50 Å, while one other S atom moves 0.7 Å towards the site. At a charge of +3, one S atom nearby moves 1.3 Å towards the site, and then has 1 S at 2.10 Å and 1 Zr at 2.50 Å, while one other S atom moves 1.3 Å towards the site, and 4 atoms have between them formed 2 S–S bonds of 2.10 Å.", "With self-interaction taken out, the study in r²SCAN traps a hole 0.80 eV from the valence-band top, at a charge of 0. Methods can differ by half an eV or more on such a carrier, even on one structure.", "These further numbers aren't settled. A state at a charge of 0 isn't counted, since a carrier is bound less than in r²SCAN with its self-interaction taken out. If it is counted, then by HSE06's own states, at +3, +1, 0 and −1, the metastable (0/−1) lies 0.45 eV above the valence-band top.", "HSE06 often makes so wide a gap too narrow, by a few tenths of an eV or, in the widest, by over 2 eV, so levels may lie further from one edge or both than is given, and one just inside the true gap may be missed."]}, "run_times": {"this_property": ["Our DFT code, r²SCAN single point, 2 runs (12 atoms): 10 s (24 k-points) and 27 s (120 k-points) on 4 vCPUs (Intel Xeon).", "Our DFT code, r²SCAN single point with band energies (12 atoms, 24 k-points, bands at 82 k-points): 7 s on 16 vCPUs (AMD EPYC).", "Our DFT code, r²SCAN single point with band energies, 2 runs (12 atoms): 17 s (60 k-points, bands at 4 k-points) and 24 s (24 k-points, bands at 40 k-points) on 4 vCPUs (Intel Xeon).", "Our DFT code, HSE06 single point with band energies (12 atoms, 24 k-points, bands at 2 k-points): 57 s on 16 vCPUs (AMD EPYC).", "Our DFT code, r²SCAN DFPT Γ-point phonons, permittivity and Born charges with their ground state (12 atoms, 45 k-points, further k-points of its own for the field's response): 44 s on 16 vCPUs (AMD EPYC).", "pydefect, finite-size charge corrections, 28 runs: 1 to 4 s each on 4 vCPUs (AMD EPYC), summing to 61 s.", "Its runs, timed or not, include those on the perfect crystal, and the semilocal search for the defect's structures."]}}